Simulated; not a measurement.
{"material": "amorphous Sc₂Ti₂O₇ on GaN", "family": "amorphous insulators on GaN and silicon carbide", "design": {"channel": "GaN", "host": "Ti", "guest": "Sc", "share": 0.5, "nitrogen": 0}, "what": "one periodic stack of amorphous Sc₂Ti₂O₇ and GaN(0001), with two interfaces", "formula": "Ga120Sc20Ti20H18N120O79", "method": "Quenched from the melt with the learned potential PET-MAD, and partly relaxed in r²SCAN with the channel's inner planes held. The barriers use this stack's line-up, HSE06 edges for the channel, and dielectric-dependent PBE0 edges for the vibrating glass. The channel is two mirrored halves, whose backs are capped with hydrogen and face each other across a gap.", "check_against_measurements": {"summary": "Barriers for holes were compared with 18 photoemission values from three groups, mostly of simple oxides on GaN. A change of insulator within one group's values was 0.63 eV off, against 1.03 eV for predicting no change, but among the metal oxides alone it was hardly better than predicting no change. Barriers for electrons failed the same check (1.6 eV off, no better than no change), and oxynitrides, the interface's own dipole and the other properties are unchecked.", "properties": {"barrier for holes": {"bar": "missed, with an error in a change of 0.63 eV, where 0.5 was allowed and predicting no change gives 1.03", "least_change_taken_as_resolved": "0.65 eV"}}, "failed": {"barrier for electrons": "an error in a change of 1.63 eV, against a bar of 0.50 and 1.60 for predicting no change"}}, "known_limit": "Against 12 measured cases on GaN and SiC, ten of this method's conduction edges were within about 0.8 eV, as often high as low. MgO's was about 3 eV too low, and that of an oxide of Al and Ti 1.5 eV too high. So a change in the barrier for electrons between insulators was no better than predicting none.", "caveats": ["By our own rule, a cell is partly crystallised if its cations' strongest Bragg peak is over half a perfect crystal's. Glassy ones have 0.15 to 0.4 of it, and some lie between.", "The hybrid's gaps of these glasses can miss those of real films by about 2 eV either way. Silica's is 9.9 eV against a measured 8.9 (Afanas'ev and Stesmans, 2000), and MgO's barriers on GaN are 2.3 eV for holes and 0.1 for electrons, against a measured 1.2 and 2.8 (Supardan and colleagues, 2019)."], "against_photoemission": "This very pair wasn't compared. In the check's TiO₂ on GaN, the insulator's conduction edge over the channel's valence edge is 0.53 eV above one group's measured value, and the barrier for holes is 0.34 eV above one group's measured value. This design may miss by another amount.", "quench_ps": 13.8, "partly_crystallised": false, "strongest_bragg_peak_of_the_cations": 0.299, "barriers_ev": {"electrons": 0.796, "holes": 1.134}, "r2scan_gap_at_one_k_point_ev": 2.371, "largest_force_left_ev_angstrom": 0.092, "structure_from_learned_potential": {"lattice_angstrom": [[9.567, 5.524, 0.0], [-9.567, 5.524, 0.0], [0.0, 0.0, 46.725]], "sites_fractional": [["Ga", 0.0013, 0.5063, 0.5989], ["Ga", 0.172, 0.8418, 0.6011], ["Ga", 0.9966, 0.0013, 0.6002], ["Ga", 0.1644, 0.3378, 0.5979], ["Ga", 0.3361, 0.6718, 0.6008], ["Ga", 0.3301, 0.1718, 0.5997], ["Ga", 0.4983, 0.5042, 0.6015], ["Ga", 0.6654, 0.838, 0.6007], ["Ga", 0.5038, 0.0149, 0.6041], ["Ga", 0.6698, 0.3404, 0.5999], ["Ga", 0.8329, 0.6728, 0.5998], ["Ga", 0.8329, 0.172, 0.599], ["N", 0.1702, 0.6738, 0.5872], ["N", 0.3373, 0.0069, 0.5874], ["N", 0.1626, 0.1686, 0.5859], ["N", 0.3336, 0.5033, 0.5864], ["N", 0.5014, 0.8459, 0.5885], ["N", 0.5, 0.3379, 0.5875], ["N", 0.665, 0.6705, 0.5867], ["N", 0.8315, 0.0043, 0.5867], ["N", 0.6661, 0.172, 0.5869], ["N", 0.8349, 0.5073, 0.5863], ["N", 0.0028, 0.8373, 0.5869], ["N", 0.9979, 0.3386, 0.5853], ["Ga", 0.1676, 0.6679, 0.5451], ["Ga", 0.3346, 0.0007, 0.5454], ["Ga", 0.1659, 0.1664, 0.5445], ["Ga", 0.334, 0.5007, 0.5448], ["Ga", 0.5004, 0.8359, 0.5459], ["Ga", 0.5, 0.3342, 0.5453], ["Ga", 0.6662, 0.6669, 0.545], ["Ga", 0.8331, 0.0003, 0.5449], ["Ga", 0.6656, 0.1665, 0.545], ["Ga", 0.8335, 0.5009, 0.5446], ["Ga", 0.0007, 0.8338, 0.545], ["Ga", 0.9995, 0.3338, 0.5441], ["N", 0.0, 0.5, 0.5312], ["N", 0.1667, 0.8333, 0.5312], ["N", 0.0, 0.0, 0.5312], ["N", 0.1667, 0.3333, 0.5312], ["N", 0.3333, 0.6667, 0.5312], ["N", 0.3333, 0.1667, 0.5312], ["N", 0.5, 0.5, 0.5312], ["N", 0.6667, 0.8333, 0.5312], ["N", 0.5, 0.0, 0.5312], ["N", 0.6667, 0.3333, 0.5312], ["N", 0.8333, 0.6667, 0.5312], ["N", 0.8333, 0.1667, 0.5312], ["Ga", 0.0, 0.5, 0.4893], ["Ga", 0.1667, 0.8333, 0.4893], ["Ga", 0.0, 0.0, 0.4893], ["Ga", 0.1667, 0.3333, 0.4893], ["Ga", 0.3333, 0.6667, 0.4893], ["Ga", 0.3333, 0.1667, 0.4893], ["Ga", 0.5, 0.5, 0.4893], ["Ga", 0.6667, 0.8333, 0.4893], ["Ga", 0.5, 0.0, 0.4893], ["Ga", 0.6667, 0.3333, 0.4893], ["Ga", 0.8333, 0.6667, 0.4893], ["Ga", 0.8333, 0.1667, 0.4893], ["N", 0.1667, 0.6667, 0.4756], ["N", 0.3333, 1.0, 0.4756], ["N", 0.1667, 0.1667, 0.4756], ["N", 0.3333, 0.5, 0.4756], ["N", 0.5, 0.8333, 0.4756], ["N", 0.5, 0.3333, 0.4756], ["N", 0.6667, 0.6667, 0.4756], ["N", 0.8333, 1.0, 0.4756], ["N", 0.6667, 0.1667, 0.4756], ["N", 0.8333, 0.5, 0.4756], ["N", 0.0, 0.8333, 0.4756], ["N", 1.0, 0.3333, 0.4756], ["Ga", 0.1667, 0.6667, 0.4337], ["Ga", 0.3333, 1.0, 0.4337], ["Ga", 0.1667, 0.1667, 0.4337], ["Ga", 0.3333, 0.5, 0.4337], ["Ga", 0.5, 0.8333, 0.4337], ["Ga", 0.5, 0.3333, 0.4337], ["Ga", 0.6667, 0.6667, 0.4337], ["Ga", 0.8333, 1.0, 0.4337], ["Ga", 0.6667, 0.1667, 0.4337], ["Ga", 0.8333, 0.5, 0.4337], ["Ga", 0.0, 0.8333, 0.4337], ["Ga", 1.0, 0.3333, 0.4337], ["N", 0.0, 0.5, 0.42], ["N", 0.1667, 0.8333, 0.42], ["N", 0.0, 0.0, 0.42], ["N", 0.1667, 0.3333, 0.42], ["N", 0.3333, 0.6667, 0.42], ["N", 0.3333, 0.1667, 0.42], ["N", 0.5, 0.5, 0.42], ["N", 0.6667, 0.8333, 0.42], ["N", 0.5, 0.0, 0.42], ["N", 0.6667, 0.3333, 0.42], ["N", 0.8333, 0.6667, 0.42], ["N", 0.8333, 0.1667, 0.42], ["Ga", 0.0, 0.5, 0.3781], ["Ga", 0.1667, 0.8333, 0.3781], ["Ga", 0.0, 0.0, 0.3781], ["Ga", 0.1667, 0.3333, 0.3781], ["Ga", 0.3333, 0.6667, 0.3781], ["Ga", 0.3333, 0.1667, 0.3781], ["Ga", 0.5, 0.5, 0.3781], ["Ga", 0.6667, 0.8333, 0.3781], ["Ga", 0.5, 0.0, 0.3781], ["Ga", 0.6667, 0.3333, 0.3781], ["Ga", 0.8333, 0.6667, 0.3781], ["Ga", 0.8333, 0.1667, 0.3781], ["N", 0.1667, 0.6667, 0.3645], ["N", 0.3333, 1.0, 0.3645], ["N", 0.1667, 0.1667, 0.3645], ["N", 0.3333, 0.5, 0.3645], ["N", 0.5, 0.8333, 0.3645], ["N", 0.5, 0.3333, 0.3645], ["N", 0.6667, 0.6667, 0.3645], ["N", 0.8333, 1.0, 0.3645], ["N", 0.6667, 0.1667, 0.3645], ["N", 0.8333, 0.5, 0.3645], ["N", 0.0, 0.8333, 0.3645], ["N", 1.0, 0.3333, 0.3645], ["H", 0.3333, 1.0, 0.3426], ["H", 0.1667, 0.1667, 0.3426], ["H", 0.3333, 0.5, 0.3426], ["H", 0.5, 0.8333, 0.3426], ["H", 0.6667, 0.6667, 0.3426], ["H", 0.6667, 0.1667, 0.3426], ["H", 0.8333, 0.5, 0.3426], ["H", 0.0, 0.8333, 0.3426], ["H", 1.0, 0.3333, 0.3426], ["Ga", 0.0013, 0.5019, 0.0004], ["Ga", 0.1665, 0.8345, 0.9987], ["Ga", 0.0045, 0.0024, 0.0009], ["Ga", 0.1636, 0.3362, 0.9989], ["Ga", 0.3277, 0.6644, 0.9995], ["Ga", 0.335, 0.1667, 0.0001], ["Ga", 0.4952, 0.4985, 0.0011], ["Ga", 0.6658, 0.8352, 0.0008], ["Ga", 0.4985, 0.0015, 0.9997], ["Ga", 0.6656, 0.3342, 0.0006], ["Ga", 0.8309, 0.6703, 1.0], ["Ga", 0.8312, 0.1639, 0.0006], ["N", 0.1647, 0.6687, 0.014], ["N", 0.3324, 0.0001, 0.014], ["N", 0.1693, 0.1718, 0.0131], ["N", 0.3298, 0.5007, 0.0139], ["N", 0.4963, 0.8325, 0.0129], ["N", 0.4996, 0.3329, 0.0144], ["N", 0.6625, 0.6669, 0.0142], ["N", 0.8361, 0.0007, 0.0143], ["N", 0.6649, 0.167, 0.0139], ["N", 0.833, 0.5029, 0.0131], ["N", 1.0, 0.8328, 0.0137], ["N", 0.9973, 0.3319, 0.0139], ["Ga", 0.1666, 0.6674, 0.0554], ["Ga", 0.3332, 0.9998, 0.0554], ["Ga", 0.1675, 0.168, 0.0552], ["Ga", 0.3327, 0.5002, 0.0555], ["Ga", 0.4991, 0.8331, 0.0551], ["Ga", 0.4999, 0.3329, 0.0558], ["Ga", 0.6663, 0.6667, 0.0557], ["Ga", 0.834, 0.0003, 0.0558], ["Ga", 0.6663, 0.1666, 0.0555], ["Ga", 0.8335, 0.5006, 0.0552], ["Ga", 0.0005, 0.833, 0.0554], ["Ga", 1.0, 0.333, 0.0555], ["N", 0.0, 0.5, 0.0693], ["N", 0.1667, 0.8333, 0.0693], ["N", 0.0, 0.0, 0.0693], ["N", 0.1667, 0.3333, 0.0693], ["N", 0.3333, 0.6667, 0.0693], ["N", 0.3333, 0.1667, 0.0693], ["N", 0.5, 0.5, 0.0693], ["N", 0.6667, 0.8333, 0.0693], ["N", 0.5, 0.0, 0.0693], ["N", 0.6667, 0.3333, 0.0693], ["N", 0.8333, 0.6667, 0.0693], ["N", 0.8333, 0.1667, 0.0693], ["Ga", 0.0, 0.5, 0.1112], ["Ga", 0.1667, 0.8333, 0.1112], ["Ga", 0.0, 0.0, 0.1112], ["Ga", 0.1667, 0.3333, 0.1112], ["Ga", 0.3333, 0.6667, 0.1112], ["Ga", 0.3333, 0.1667, 0.1112], ["Ga", 0.5, 0.5, 0.1112], ["Ga", 0.6667, 0.8333, 0.1112], ["Ga", 0.5, 0.0, 0.1112], ["Ga", 0.6667, 0.3333, 0.1112], ["Ga", 0.8333, 0.6667, 0.1112], ["Ga", 0.8333, 0.1667, 0.1112], ["N", 0.1667, 0.6667, 0.1249], ["N", 0.3333, 1.0, 0.1249], ["N", 0.1667, 0.1667, 0.1249], ["N", 0.3333, 0.5, 0.1249], ["N", 0.5, 0.8333, 0.1249], ["N", 0.5, 0.3333, 0.1249], ["N", 0.6667, 0.6667, 0.1249], ["N", 0.8333, 1.0, 0.1249], ["N", 0.6667, 0.1667, 0.1249], ["N", 0.8333, 0.5, 0.1249], ["N", 0.0, 0.8333, 0.1249], ["N", 1.0, 0.3333, 0.1249], ["Ga", 0.1667, 0.6667, 0.1668], ["Ga", 0.3333, 1.0, 0.1668], ["Ga", 0.1667, 0.1667, 0.1668], ["Ga", 0.3333, 0.5, 0.1668], ["Ga", 0.5, 0.8333, 0.1668], ["Ga", 0.5, 0.3333, 0.1668], ["Ga", 0.6667, 0.6667, 0.1668], ["Ga", 0.8333, 1.0, 0.1668], ["Ga", 0.6667, 0.1667, 0.1668], ["Ga", 0.8333, 0.5, 0.1668], ["Ga", 0.0, 0.8333, 0.1668], ["Ga", 1.0, 0.3333, 0.1668], ["N", 0.0, 0.5, 0.1805], ["N", 0.1667, 0.8333, 0.1805], ["N", 0.0, 0.0, 0.1805], ["N", 0.1667, 0.3333, 0.1805], ["N", 0.3333, 0.6667, 0.1805], ["N", 0.3333, 0.1667, 0.1805], ["N", 0.5, 0.5, 0.1805], ["N", 0.6667, 0.8333, 0.1805], ["N", 0.5, 0.0, 0.1805], ["N", 0.6667, 0.3333, 0.1805], ["N", 0.8333, 0.6667, 0.1805], ["N", 0.8333, 0.1667, 0.1805], ["Ga", 0.0, 0.5, 0.2223], ["Ga", 0.1667, 0.8333, 0.2223], ["Ga", 0.0, 0.0, 0.2223], ["Ga", 0.1667, 0.3333, 0.2223], ["Ga", 0.3333, 0.6667, 0.2223], ["Ga", 0.3333, 0.1667, 0.2223], ["Ga", 0.5, 0.5, 0.2223], ["Ga", 0.6667, 0.8333, 0.2223], ["Ga", 0.5, 0.0, 0.2223], ["Ga", 0.6667, 0.3333, 0.2223], ["Ga", 0.8333, 0.6667, 0.2223], ["Ga", 0.8333, 0.1667, 0.2223], ["N", 0.1667, 0.6667, 0.236], ["N", 0.3333, 1.0, 0.236], ["N", 0.1667, 0.1667, 0.236], ["N", 0.3333, 0.5, 0.236], ["N", 0.5, 0.8333, 0.236], ["N", 0.5, 0.3333, 0.236], ["N", 0.6667, 0.6667, 0.236], ["N", 0.8333, 1.0, 0.236], ["N", 0.6667, 0.1667, 0.236], ["N", 0.8333, 0.5, 0.236], ["N", 0.0, 0.8333, 0.236], ["N", 1.0, 0.3333, 0.236], ["H", 0.3333, 1.0, 0.2579], ["H", 0.1667, 0.1667, 0.2579], ["H", 0.3333, 0.5, 0.2579], ["H", 0.5, 0.8333, 0.2579], ["H", 0.6667, 0.6667, 0.2579], ["H", 0.6667, 0.1667, 0.2579], ["H", 0.8333, 0.5, 0.2579], ["H", 0.0, 0.8333, 0.2579], ["H", 1.0, 0.3333, 0.2579], ["Sc", 0.04, 0.0799, 0.7774], ["O", 0.233, 0.8093, 0.8392], ["Ti", 0.1272, 0.8059, 0.8106], ["Ti", 0.1003, 0.3972, 0.8142], ["O", 0.2697, 0.5721, 0.8136], ["O", 0.865, 0.3395, 0.6847], ["Sc", 0.3258, 0.0282, 0.6635], ["Sc", 0.6084, 0.4488, 0.8806], ["Sc", 0.6469, 0.4205, 0.7412], ["O", 0.08, 0.4522, 0.7274], ["O", 0.3584, 0.7972, 0.7421], ["O", 0.3458, 0.0113, 0.9168], ["O", 0.509, 0.5111, 0.6413], ["O", 0.7176, 0.4565, 0.782], ["O", 0.9331, 0.6727, 0.811], ["O", 0.1723, 0.3577, 0.9591], ["Ti", 0.7818, 0.0425, 0.7163], ["O", 0.8437, 0.8164, 0.7415], ["O", 0.5997, 0.3149, 0.6901], ["O", 0.2453, 0.6623, 0.9064], ["O", 0.1887, 0.8533, 0.6413], ["O", 0.6731, 0.8274, 0.6401], ["O", 0.0917, 0.2366, 0.8038], ["O", 0.4822, 0.4711, 0.9623], ["O", 0.7962, 0.5351, 0.9062], ["O", 0.576, 0.5596, 0.7473], ["Ti", 0.3951, 0.4314, 0.7581], ["O", 0.834, 0.9682, 0.6893], ["Sc", 0.8347, 0.3242, 0.9409], ["O", 0.1377, 0.9924, 0.7442], ["O", 0.3527, 0.5282, 0.6906], ["Ti", 0.4759, 0.6419, 0.6642], ["O", 0.6859, 0.6874, 0.8073], ["Ti", 0.3282, 0.6886, 0.777], ["O", 0.9921, 0.6688, 0.7389], ["Ti", 0.1733, 0.0052, 0.935], ["Sc", 0.3318, 0.8278, 0.9359], ["O", 0.8208, 0.4051, 0.7395], ["Sc", 0.1295, 0.1596, 0.659], ["O", 0.3138, 0.5498, 0.7531], ["Ti", 0.4512, 0.6535, 0.9017], ["O", 0.5421, 0.4879, 0.8455], ["O", 0.1914, 0.1471, 0.9156], ["Sc", 0.2713, 0.6257, 0.712], ["O", 0.4999, 0.0049, 0.9597], ["Sc", 0.2222, 0.6482, 0.8606], ["O", 0.0061, 0.4828, 0.9613], ["O", 0.8473, 0.947, 0.7905], ["O", 0.1149, 0.6373, 0.691], ["Sc", 0.6699, 0.5062, 0.6644], ["O", 0.8026, 0.6805, 0.9609], ["O", 0.6903, 0.3605, 0.6393], ["Sc", 0.9284, 0.5406, 0.7745], ["Sc", 0.6824, 0.7833, 0.7677], ["Sc", 0.3182, 0.3252, 0.9363], ["O", 0.983, 0.4164, 0.7926], ["Sc", 0.9111, 0.4343, 0.8748], ["O", 0.6394, 0.9114, 0.7373], ["Ti", 0.4991, 0.1584, 0.933], ["O", 0.8104, 0.1572, 0.9612], ["O", 0.4062, 0.4388, 0.7947], ["O", 0.4451, 0.2766, 0.7454], ["O", 0.9317, 0.1458, 0.742], ["O", 0.0319, 0.6409, 0.8744], ["Sc", 0.4761, 0.602, 0.8233], ["Ti", 0.6695, 0.2313, 0.6686], ["Ti", 0.9837, 0.3413, 0.6554], ["O", 0.5908, 0.6073, 0.9068], ["O", 0.0644, 0.4367, 0.8514], ["Ti", 0.4853, 0.9238, 0.7158], ["O", 0.0109, 0.5073, 0.6389], ["Ti", 0.9914, 0.8252, 0.7263], ["O", 0.1284, 0.3177, 0.6368], ["O", 0.5127, 0.8327, 0.9182], ["O", 0.0256, 0.9947, 0.9616], ["Ti", 0.3001, 0.1238, 0.7257], ["O", 0.2141, 0.2658, 0.7433], ["O", 0.9894, 0.3962, 0.9113], ["O", 0.4215, 0.6618, 0.8635], ["O", 0.2925, 0.6525, 0.9603], ["O", 0.7405, 0.4167, 0.8543], ["O", 0.245, 0.139, 0.6911], ["O", 0.4455, 0.7979, 0.6896], ["O", 0.3059, 0.4769, 0.9139], ["Ti", 0.1598, 0.4988, 0.9352], ["O", 0.9953, 0.8409, 0.6871], ["Ti", 0.0827, 0.2924, 0.7247], ["O", 0.6697, 0.3421, 0.9601], ["Sc", 0.6534, 0.5114, 0.9411], ["O", 0.0862, 0.9507, 0.8061], ["O", 0.8429, 0.5633, 0.6895], ["Ti", 0.8098, 0.8319, 0.6632], ["O", 0.0082, 0.8537, 0.9142], ["O", 0.5047, 0.3197, 0.9149], ["O", 0.5132, 0.0743, 0.6448], ["O", 0.3679, 0.6613, 0.6385], ["O", 0.6573, 0.1639, 0.918], ["Sc", 0.8799, 0.8358, 0.8203], ["Sc", 0.0191, 0.6964, 0.6622], ["O", 0.3393, 0.1611, 0.9601], ["Ti", 0.926, 0.7074, 0.889], ["O", 0.502, 0.7604, 0.7904], ["Sc", 0.8541, 0.8684, 0.9396], ["O", 0.3777, 0.0181, 0.7089], ["O", 0.1719, 0.7206, 0.7832], ["O", 0.8378, 0.6799, 0.64], ["O", 0.294, 0.1562, 0.6384], ["O", 0.9763, 0.9897, 0.6397], ["O", 0.6649, 0.678, 0.6818], ["O", 0.8009, 0.9849, 0.9147], ["O", 0.8484, 0.7531, 0.8608], ["O", 0.0495, 0.2523, 0.687], ["Sc", 0.7106, 0.5193, 0.8204], ["O", 0.6575, 0.0901, 0.6998], ["Ti", 0.6754, 0.994, 0.9351], ["Ti", 0.9406, 0.5029, 0.7105], ["O", 0.8309, 0.2023, 0.6387], ["O", 0.6916, 0.8702, 0.9621], ["O", 0.1888, 0.854, 0.9596]]}, "structure_after_r2scan": {"lattice_angstrom": [[9.567, 5.524, 0.0], [-9.567, 5.524, 0.0], [0.0, 0.0, 46.725]], "sites_fractional": [["Ga", 0.0027, 0.5016, 0.5994], ["Ga", 0.1721, 0.8374, 0.6015], ["Ga", 0.9975, 0.9971, 0.6006], ["Ga", 0.1659, 0.3336, 0.5981], ["Ga", 0.3378, 0.668, 0.6009], ["Ga", 0.332, 0.1676, 0.5999], ["Ga", 0.5, 0.5002, 0.6011], ["Ga", 0.6667, 0.8338, 0.601], ["Ga", 0.5051, 0.0098, 0.604], ["Ga", 0.6706, 0.3357, 0.6001], ["Ga", 0.8337, 0.6683, 0.6001], ["Ga", 0.8336, 0.1678, 0.5989], ["N", 0.1711, 0.6698, 0.5875], ["N", 0.3379, 0.0024, 0.5876], ["N", 0.164, 0.1646, 0.5861], ["N", 0.3346, 0.4995, 0.5864], ["N", 0.503, 0.8416, 0.5884], ["N", 0.5015, 0.3339, 0.5874], ["N", 0.6666, 0.6672, 0.5866], ["N", 0.8329, 0.0004, 0.5868], ["N", 0.6671, 0.1682, 0.5868], ["N", 0.8361, 0.503, 0.5866], ["N", 0.0033, 0.8336, 0.5871], ["N", 0.9994, 0.3348, 0.5854], ["Ga", 0.1677, 0.6675, 0.5454], ["Ga", 0.3345, 0.0, 0.5456], ["Ga", 0.1661, 0.1659, 0.5447], ["Ga", 0.334, 0.5002, 0.5448], ["Ga", 0.5008, 0.8356, 0.546], ["Ga", 0.5001, 0.3337, 0.5453], ["Ga", 0.6666, 0.6667, 0.5451], ["Ga", 0.8333, 0.9998, 0.545], ["Ga", 0.6657, 0.1661, 0.5451], ["Ga", 0.8337, 0.5005, 0.5449], ["Ga", 0.0008, 0.8334, 0.5452], ["Ga", 0.9998, 0.3336, 0.5442], ["N", 0.0, 0.5, 0.5312], ["N", 0.1667, 0.8333, 0.5312], ["N", 0.0, 0.0, 0.5312], ["N", 0.1667, 0.3333, 0.5312], ["N", 0.3333, 0.6667, 0.5312], ["N", 0.3333, 0.1667, 0.5312], ["N", 0.5, 0.5, 0.5312], ["N", 0.6667, 0.8333, 0.5312], ["N", 0.5, 0.0, 0.5312], ["N", 0.6667, 0.3333, 0.5312], ["N", 0.8333, 0.6667, 0.5312], ["N", 0.8333, 0.1667, 0.5312], ["Ga", 0.0, 0.5, 0.4893], ["Ga", 0.1667, 0.8333, 0.4893], ["Ga", 0.0, 0.0, 0.4893], ["Ga", 0.1667, 0.3333, 0.4893], ["Ga", 0.3333, 0.6667, 0.4893], ["Ga", 0.3333, 0.1667, 0.4893], ["Ga", 0.5, 0.5, 0.4893], ["Ga", 0.6667, 0.8333, 0.4893], ["Ga", 0.5, 0.0, 0.4893], ["Ga", 0.6667, 0.3333, 0.4893], ["Ga", 0.8333, 0.6667, 0.4893], ["Ga", 0.8333, 0.1667, 0.4893], ["N", 0.1667, 0.6667, 0.4756], ["N", 0.3333, 1.0, 0.4756], ["N", 0.1667, 0.1667, 0.4756], ["N", 0.3333, 0.5, 0.4756], ["N", 0.5, 0.8333, 0.4756], ["N", 0.5, 0.3333, 0.4756], ["N", 0.6667, 0.6667, 0.4756], ["N", 0.8333, 1.0, 0.4756], ["N", 0.6667, 0.1667, 0.4756], ["N", 0.8333, 0.5, 0.4756], ["N", 0.0, 0.8333, 0.4756], ["N", 1.0, 0.3333, 0.4756], ["Ga", 0.1667, 0.6667, 0.4337], ["Ga", 0.3333, 1.0, 0.4337], ["Ga", 0.1667, 0.1667, 0.4337], ["Ga", 0.3333, 0.5, 0.4337], ["Ga", 0.5, 0.8333, 0.4337], ["Ga", 0.5, 0.3333, 0.4337], ["Ga", 0.6667, 0.6667, 0.4337], ["Ga", 0.8333, 1.0, 0.4337], ["Ga", 0.6667, 0.1667, 0.4337], ["Ga", 0.8333, 0.5, 0.4337], ["Ga", 0.0, 0.8333, 0.4337], ["Ga", 1.0, 0.3333, 0.4337], ["N", 0.0, 0.5, 0.42], ["N", 0.1667, 0.8333, 0.42], ["N", 0.0, 0.0, 0.42], ["N", 0.1667, 0.3333, 0.42], ["N", 0.3333, 0.6667, 0.42], ["N", 0.3333, 0.1667, 0.42], ["N", 0.5, 0.5, 0.42], ["N", 0.6667, 0.8333, 0.42], ["N", 0.5, 0.0, 0.42], ["N", 0.6667, 0.3333, 0.42], ["N", 0.8333, 0.6667, 0.42], ["N", 0.8333, 0.1667, 0.42], ["Ga", 0.0, 0.5, 0.3781], ["Ga", 0.1667, 0.8333, 0.3781], ["Ga", 0.0, 0.0, 0.3781], ["Ga", 0.1667, 0.3333, 0.3781], ["Ga", 0.3333, 0.6667, 0.3781], ["Ga", 0.3333, 0.1667, 0.3781], ["Ga", 0.5, 0.5, 0.3781], ["Ga", 0.6667, 0.8333, 0.3781], ["Ga", 0.5, 0.0, 0.3781], ["Ga", 0.6667, 0.3333, 0.3781], ["Ga", 0.8333, 0.6667, 0.3781], ["Ga", 0.8333, 0.1667, 0.3781], ["N", 0.1667, 0.6667, 0.3645], ["N", 0.3333, 1.0, 0.3645], ["N", 0.1667, 0.1667, 0.3645], ["N", 0.3333, 0.5, 0.3645], ["N", 0.5, 0.8333, 0.3645], ["N", 0.5, 0.3333, 0.3645], ["N", 0.6667, 0.6667, 0.3645], ["N", 0.8333, 1.0, 0.3645], ["N", 0.6667, 0.1667, 0.3645], ["N", 0.8333, 0.5, 0.3645], ["N", 0.0, 0.8333, 0.3645], ["N", 1.0, 0.3333, 0.3645], ["H", 0.3333, 1.0, 0.3426], ["H", 0.1667, 0.1667, 0.3426], ["H", 0.3333, 0.5, 0.3426], ["H", 0.5, 0.8333, 0.3426], ["H", 0.6667, 0.6667, 0.3426], ["H", 0.6667, 0.1667, 0.3426], ["H", 0.8333, 0.5, 0.3426], ["H", 0.0, 0.8333, 0.3426], ["H", 1.0, 0.3333, 0.3426], ["Ga", 0.0011, 0.4995, 0.0002], ["Ga", 0.1665, 0.8319, 0.9987], ["Ga", 0.0038, 0.9994, 0.0004], ["Ga", 0.1636, 0.3336, 0.9989], ["Ga", 0.3273, 0.6619, 0.9995], ["Ga", 0.3349, 0.164, 0.0], ["Ga", 0.4946, 0.4959, 0.0011], ["Ga", 0.6662, 0.8333, 0.0006], ["Ga", 0.4982, 0.9988, 0.9996], ["Ga", 0.6649, 0.3311, 0.0008], ["Ga", 0.8306, 0.6679, 0.9998], ["Ga", 0.8311, 0.162, 0.0002], ["N", 0.1645, 0.6662, 0.0139], ["N", 0.3325, 0.9978, 0.0139], ["N", 0.1689, 0.1688, 0.0128], ["N", 0.3295, 0.4983, 0.0138], ["N", 0.4967, 0.8304, 0.0128], ["N", 0.4992, 0.3305, 0.0144], ["N", 0.6623, 0.6649, 0.0139], ["N", 0.8363, 0.999, 0.014], ["N", 0.6649, 0.1643, 0.0139], ["N", 0.8329, 0.5006, 0.0129], ["N", 0.9998, 0.8306, 0.0135], ["N", 0.9974, 0.33, 0.0137], ["Ga", 0.1664, 0.6671, 0.0554], ["Ga", 0.3332, 0.9996, 0.0553], ["Ga", 0.1672, 0.1675, 0.0551], ["Ga", 0.3326, 0.4999, 0.0555], ["Ga", 0.4992, 0.8329, 0.0551], ["Ga", 0.4998, 0.3326, 0.0558], ["Ga", 0.6662, 0.6665, 0.0555], ["Ga", 0.8342, 0.0002, 0.0556], ["Ga", 0.6662, 0.1662, 0.0555], ["Ga", 0.8336, 0.5005, 0.0551], ["Ga", 0.0003, 0.8327, 0.0553], ["Ga", 0.9999, 0.3328, 0.0554], ["N", 0.0, 0.5, 0.0693], ["N", 0.1667, 0.8333, 0.0693], ["N", 0.0, 0.0, 0.0693], ["N", 0.1667, 0.3333, 0.0693], ["N", 0.3333, 0.6667, 0.0693], ["N", 0.3333, 0.1667, 0.0693], ["N", 0.5, 0.5, 0.0693], ["N", 0.6667, 0.8333, 0.0693], ["N", 0.5, 0.0, 0.0693], ["N", 0.6667, 0.3333, 0.0693], ["N", 0.8333, 0.6667, 0.0693], ["N", 0.8333, 0.1667, 0.0693], ["Ga", 0.0, 0.5, 0.1112], ["Ga", 0.1667, 0.8333, 0.1112], ["Ga", 0.0, 0.0, 0.1112], ["Ga", 0.1667, 0.3333, 0.1112], ["Ga", 0.3333, 0.6667, 0.1112], ["Ga", 0.3333, 0.1667, 0.1112], ["Ga", 0.5, 0.5, 0.1112], ["Ga", 0.6667, 0.8333, 0.1112], ["Ga", 0.5, 0.0, 0.1112], ["Ga", 0.6667, 0.3333, 0.1112], ["Ga", 0.8333, 0.6667, 0.1112], ["Ga", 0.8333, 0.1667, 0.1112], ["N", 0.1667, 0.6667, 0.1249], ["N", 0.3333, 1.0, 0.1249], ["N", 0.1667, 0.1667, 0.1249], ["N", 0.3333, 0.5, 0.1249], ["N", 0.5, 0.8333, 0.1249], ["N", 0.5, 0.3333, 0.1249], ["N", 0.6667, 0.6667, 0.1249], ["N", 0.8333, 1.0, 0.1249], ["N", 0.6667, 0.1667, 0.1249], ["N", 0.8333, 0.5, 0.1249], ["N", 0.0, 0.8333, 0.1249], ["N", 1.0, 0.3333, 0.1249], ["Ga", 0.1667, 0.6667, 0.1668], ["Ga", 0.3333, 1.0, 0.1668], ["Ga", 0.1667, 0.1667, 0.1668], ["Ga", 0.3333, 0.5, 0.1668], ["Ga", 0.5, 0.8333, 0.1668], ["Ga", 0.5, 0.3333, 0.1668], ["Ga", 0.6667, 0.6667, 0.1668], ["Ga", 0.8333, 1.0, 0.1668], ["Ga", 0.6667, 0.1667, 0.1668], ["Ga", 0.8333, 0.5, 0.1668], ["Ga", 0.0, 0.8333, 0.1668], ["Ga", 1.0, 0.3333, 0.1668], ["N", 0.0, 0.5, 0.1805], ["N", 0.1667, 0.8333, 0.1805], ["N", 0.0, 0.0, 0.1805], ["N", 0.1667, 0.3333, 0.1805], ["N", 0.3333, 0.6667, 0.1805], ["N", 0.3333, 0.1667, 0.1805], ["N", 0.5, 0.5, 0.1805], ["N", 0.6667, 0.8333, 0.1805], ["N", 0.5, 0.0, 0.1805], ["N", 0.6667, 0.3333, 0.1805], ["N", 0.8333, 0.6667, 0.1805], ["N", 0.8333, 0.1667, 0.1805], ["Ga", 0.0, 0.5, 0.2223], ["Ga", 0.1667, 0.8333, 0.2223], ["Ga", 0.0, 0.0, 0.2223], ["Ga", 0.1667, 0.3333, 0.2223], ["Ga", 0.3333, 0.6667, 0.2223], ["Ga", 0.3333, 0.1667, 0.2223], ["Ga", 0.5, 0.5, 0.2223], ["Ga", 0.6667, 0.8333, 0.2223], ["Ga", 0.5, 0.0, 0.2223], ["Ga", 0.6667, 0.3333, 0.2223], ["Ga", 0.8333, 0.6667, 0.2223], ["Ga", 0.8333, 0.1667, 0.2223], ["N", 0.1667, 0.6667, 0.236], ["N", 0.3333, 1.0, 0.236], ["N", 0.1667, 0.1667, 0.236], ["N", 0.3333, 0.5, 0.236], ["N", 0.5, 0.8333, 0.236], ["N", 0.5, 0.3333, 0.236], ["N", 0.6667, 0.6667, 0.236], ["N", 0.8333, 1.0, 0.236], ["N", 0.6667, 0.1667, 0.236], ["N", 0.8333, 0.5, 0.236], ["N", 0.0, 0.8333, 0.236], ["N", 1.0, 0.3333, 0.236], ["H", 0.3333, 1.0, 0.2579], ["H", 0.1667, 0.1667, 0.2579], ["H", 0.3333, 0.5, 0.2579], ["H", 0.5, 0.8333, 0.2579], ["H", 0.6667, 0.6667, 0.2579], ["H", 0.6667, 0.1667, 0.2579], ["H", 0.8333, 0.5, 0.2579], ["H", 0.0, 0.8333, 0.2579], ["H", 1.0, 0.3333, 0.2579], ["Sc", 0.013, 0.031, 0.7775], ["O", 0.2231, 0.7708, 0.8369], ["Ti", 0.1096, 0.7605, 0.8093], ["Ti", 0.0902, 0.3558, 0.8144], ["O", 0.2599, 0.5287, 0.8115], ["O", 0.8653, 0.324, 0.6844], ["Sc", 0.3292, 0.0166, 0.6635], ["Sc", 0.6109, 0.44, 0.8809], ["Sc", 0.6465, 0.3899, 0.7404], ["O", 0.081, 0.4378, 0.7272], ["O", 0.3535, 0.772, 0.7428], ["O", 0.3438, 0.0024, 0.9166], ["O", 0.5124, 0.5027, 0.6407], ["O", 0.7091, 0.4118, 0.7816], ["O", 0.9182, 0.6269, 0.8118], ["O", 0.1712, 0.3499, 0.959], ["Ti", 0.7779, 0.0203, 0.7183], ["O", 0.854, 0.8315, 0.7441], ["O", 0.5997, 0.297, 0.6904], ["O", 0.2414, 0.6515, 0.9066], ["O", 0.186, 0.8433, 0.6417], ["O", 0.6768, 0.8184, 0.64], ["O", 0.0839, 0.1972, 0.8027], ["O", 0.4795, 0.4639, 0.9624], ["O", 0.7952, 0.5143, 0.9081], ["O", 0.5815, 0.5339, 0.7465], ["Ti", 0.3991, 0.4059, 0.7569], ["O", 0.8318, 0.9532, 0.6901], ["Sc", 0.8324, 0.3213, 0.9406], ["O", 0.137, 0.9682, 0.7449], ["O", 0.3545, 0.5144, 0.689], ["Ti", 0.4795, 0.6326, 0.6637], ["O", 0.676, 0.6474, 0.8066], ["Ti", 0.3191, 0.653, 0.7767], ["O", 0.9614, 0.6402, 0.7399], ["Ti", 0.1703, 0.9937, 0.9347], ["Sc", 0.3314, 0.819, 0.9357], ["O", 0.8214, 0.3753, 0.7386], ["Sc", 0.1349, 0.1501, 0.6593], ["O", 0.3159, 0.5244, 0.7517], ["Ti", 0.4524, 0.6436, 0.9017], ["O", 0.5305, 0.4567, 0.8456], ["O", 0.1879, 0.1363, 0.9156], ["Sc", 0.2727, 0.608, 0.7117], ["O", 0.4988, 0.9984, 0.9595], ["Sc", 0.213, 0.6189, 0.8615], ["O", 0.0051, 0.4779, 0.9611], ["O", 0.827, 0.9118, 0.795], ["O", 0.1154, 0.6286, 0.6926], ["Sc", 0.6682, 0.4909, 0.6646], ["O", 0.8003, 0.6737, 0.9606], ["O", 0.6893, 0.347, 0.6395], ["Sc", 0.9198, 0.4984, 0.7747], ["Sc", 0.6753, 0.7575, 0.7692], ["Sc", 0.3157, 0.3153, 0.9362], ["O", 0.9704, 0.3702, 0.7929], ["Sc", 0.9037, 0.406, 0.874], ["O", 0.6332, 0.8895, 0.7389], ["Ti", 0.4964, 0.15, 0.9331], ["O", 0.8091, 0.1539, 0.9609], ["O", 0.4099, 0.4087, 0.7935], ["O", 0.4446, 0.2503, 0.7452], ["O", 0.9324, 0.1271, 0.7428], ["O", 0.0242, 0.6139, 0.8741], ["Sc", 0.4657, 0.5682, 0.8231], ["Ti", 0.6727, 0.2162, 0.6688], ["Ti", 0.9858, 0.3291, 0.6556], ["O", 0.5937, 0.5998, 0.9068], ["O", 0.059, 0.4086, 0.8514], ["Ti", 0.4824, 0.9051, 0.7172], ["O", 0.0124, 0.4968, 0.6393], ["Ti", 0.9838, 0.8072, 0.7274], ["O", 0.1308, 0.3081, 0.637], ["O", 0.5116, 0.8242, 0.9177], ["O", 0.0221, 0.9851, 0.961], ["Ti", 0.2953, 0.1017, 0.7259], ["O", 0.2217, 0.2491, 0.7392], ["O", 0.9893, 0.3856, 0.9115], ["O", 0.4145, 0.6387, 0.8633], ["O", 0.2921, 0.6464, 0.9603], ["O", 0.7321, 0.3908, 0.8551], ["O", 0.2394, 0.1118, 0.6907], ["O", 0.4461, 0.7832, 0.6903], ["O", 0.3073, 0.47, 0.9142], ["Ti", 0.1577, 0.4907, 0.9355], ["O", 0.9841, 0.8194, 0.6885], ["Ti", 0.0827, 0.275, 0.7252], ["O", 0.6658, 0.3341, 0.9604], ["Sc", 0.65, 0.5023, 0.9415], ["O", 0.0633, 0.9019, 0.805], ["O", 0.8426, 0.5423, 0.6882], ["Ti", 0.8113, 0.8202, 0.6636], ["O", 0.0056, 0.8392, 0.914], ["O", 0.5018, 0.3119, 0.9152], ["O", 0.5158, 0.0611, 0.6447], ["O", 0.3721, 0.6561, 0.6383], ["O", 0.6556, 0.1571, 0.9177], ["Sc", 0.8639, 0.7926, 0.8221], ["Sc", 0.018, 0.6813, 0.6626], ["O", 0.3379, 0.1536, 0.96], ["Ti", 0.9241, 0.6829, 0.8906], ["O", 0.4932, 0.7273, 0.7908], ["Sc", 0.8515, 0.8598, 0.9387], ["O", 0.3761, 0.9988, 0.7091], ["O", 0.1499, 0.67, 0.7817], ["O", 0.8388, 0.669, 0.6402], ["O", 0.2995, 0.1484, 0.6386], ["O", 0.9803, 0.9812, 0.6402], ["O", 0.6657, 0.665, 0.6818], ["O", 0.7999, 0.979, 0.914], ["O", 0.831, 0.7105, 0.8626], ["O", 0.0509, 0.2388, 0.6873], ["Sc", 0.6913, 0.4737, 0.8194], ["O", 0.6569, 0.0709, 0.7013], ["Ti", 0.6755, 0.9889, 0.9348], ["Ti", 0.9413, 0.4882, 0.7107], ["O", 0.8327, 0.1914, 0.6386], ["O", 0.6929, 0.8659, 0.9617], ["O", 0.1885, 0.8469, 0.9596]]}, "definitions": "The barrier for holes is the channel's valence edge less the insulator's, and that for electrons is the insulator's conduction edge less the channel's. By our own rule, the glass's valence edge passes over one filled level for every 20 anions, which in oxides usually puts it 0.2 to 0.7 eV under the highest, and with nitrogen can put it further. Its conduction edge passes over up to as many empty levels that are spread over fewer than ten atoms.", "run_times": ["r²SCAN and HSE06 on the channel's crystal (4 atoms): 11 s on 16 vCPUs (Intel Xeon).", "melt, quench and vibrations of the glass with PET-MAD, 6 runs (110 atoms): 2,311 to 3,301 s each on 4 vCPUs (AMD EPYC).", "r²SCAN relaxation of the glass in the DFT code, 6 runs (110 atoms): 186 to 826 s each on 16 vCPUs (AMD EPYC, Intel Xeon).", "levels of the glass in the DFT code, once with HSE06 and twice with dielectric-dependent PBE0, 6 runs (110 atoms): 238 to 871 s each on 16 vCPUs (AMD EPYC, Intel Xeon).", "melt and quench of the insulator on the channel with PET-MAD, 10 runs (287 atoms): 750 to 1,687 s each on 16 vCPUs (AMD EPYC, Intel Xeon).", "r²SCAN relaxation of the stack in the DFT code, 10 runs (377 atoms): 358 to 1,179 s each on 16 vCPUs (AMD EPYC, Intel Xeon)."]}